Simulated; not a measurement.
{"title": "A matched pair for the selective deposition of HfO₂: HfCp(NMe₂)₃, with HexSH as the inhibitor, on W(110) and on SiO₂", "precursor": "HfCp(NMe₂)₃ [(cyclopentadienyl)tris(dimethylamido)hafnium]", "inhibitor": "HexSH [hexanethiol]", "co-reactant": "H₂O [water]", "series": ["Selective deposition: HfCp(NMe₂)₃ [(cyclopentadienyl)tris(dimethylamido)hafnium], after each inhibitor, on two surfaces. The first is bare W(110), and the second is amorphous SiO₂ with 4.1 OH per nm²"], "method": "Plane-wave PAW DFT, on periodic slabs. Learned potentials quenched any glass and proposed the poses and paths, and r²SCAN+rVV10 refined the lowest, so it gives the structures, bond lengths and charges. The other functionals' energies are single points on those structures, with hybrids only where the slab has a gap. A lower pose or path may exist, and only a few sorts of first reaction were searched. On a layer those were up to three sorts at what is left of the surface, and one attack on the inhibitor.", "known_errors": "Such calculations failed our test of whether they predict a measured selectivity. A kinetic rule, which we fixed beforehand, turned their energies into a call of growth on one surface, on the other, or with no selectivity. It was right for 22 of 50 published cases (44%), where always saying “no selectivity” is right for 25. Of the 25 selective cases it got 6 and had 3 backwards, and it called 9 of the other 25 selective. Where all the functionals agreed it was right for 19 of 38. On 24 further cases it got 11, as does that same guess. This tests the slabs, the energies and that rule together, and says nothing of any one energy's accuracy. The simpler comparisons of rates that are given here weren't tested themselves, and neither they nor the methods' agreement should be read as a forecast of whether or where a film grows. Each surface is one small, ideal patch, which is taken to stay as it is. A rate is that of the most reactive site that was found, however scarce, so a face with few such sites can seem as reactive as one with many. Steps, grain boundaries, dirt, later reactions, the precursor's decomposition in the gas and the growth of nuclei are left out, so a ratio of first steps' rates isn't a film's selectivity. This method's transition states missed our check against measurements: r²SCAN+rVV10 put 18 of 19, mostly of small molecules on silicon and metals, lower against the gas than experiments do, and was off by 0.38 eV on average (76% of their mean size, or 3.7 decades in a rate at 250 °C), and rev-vdW-DF2 by 0.30 eV (59%). A second check judged r²SCAN+rVV10's mean errors by pass marks that we fixed beforehand. Its measurements are mostly of small molecules, and its desorptions mostly of weakly bound ones, near 200 K. The 55 free-energy barriers to desorption from metals were 22% off, mostly too high, which passes, but is no better than guessing one value for all (rev-vdW-DF2 was 30% off, mostly too low, and misses). Without Au and Ag r²SCAN+rVV10's error is 32%, which would miss. The 31 on bare oxides and graphite were 18% off, which passes (rev-vdW-DF2 was 29% off, and misses). The 20 prefactors of desorption were 1.5 decades off, mostly too high, which only just passes, but is no better than guessing one value for all. The 16 free-energy barriers to a first reaction on metals were 26% off, mostly too low, which misses (rev-vdW-DF2 was 26% off, mostly too low, and misses). The 14 free-energy barriers to a layer's decomposition on metals were 51% off, mostly too high, which misses, and is no better than guessing one value for all (rev-vdW-DF2 was 50% off, and misses). The worst was four times too high, in a perfect layer that left its fragments no free site, and 3 more layers gave no value. The 10 chances that a precursor reacts at a collision were 4.2 decades off, too high in 8, which misses, and is no better than guessing one value for all (rev-vdW-DF2 was 4.0 decades off, too high in 8, and misses). About half of those references are our estimates from the dose that saturates a face, whereas the calculation is for its best site. The 12 chances that H₂ or CH₄ reacts at a collision with a metal were 1.6 decades off, too high in 12, which passes (rev-vdW-DF2 was 1.0 decades off, too high in 10, and passes). The 43 full layers' densities were 27% off, which misses. On metals the outcome was right for 42 of 43 molecules that react on heating, and 18 of 27 that leave whole, which misses. Another 5 of its slowest cases hadn't ended. No rate was checked for a precursor of Mo, Ru or Hf, on a native oxide, or for any precursor on a layer. The SiO₂ slab isn't in its lowest form. The values here count from the slab as it was prepared, unless they say otherwise.", "definitions": "Energies are electronic ones, in eV, with no zero-point term. A binding energy, a top and a reaction energy count from the surface and the molecule apart, and are negative where they lie lower. A reaction's top is its highest saddle, or what stands in for one, and its products may lie higher still. Its barrier is that top above the whole molecule's bound state, as it's given. No barrier was searched between that state and the gas or a path's start, so the desorption barrier is taken as the binding's size. A reaction's values are those of the site where its path was followed, and its product may lie lower at another. A table of the fastest reaction's rates takes each method's own fastest at each temperature. But on a layer each reaction's way in from the gas was followed too, and gives the top where it's the harder step. A layer's loss counts from the intact layer, with any co-reactant apart. It's that of one of the better-held molecules, so a weaker one may go sooner, and the last ones later. A method that has no value for it is given r²SCAN+rVV10's in the fates. Those and the uptakes are a freshly dosed layer's, before any co-reactant. A star marks what is bound to the surface, and ·H a molecule or ligand that has taken up a hydrogen.", "rates": {"about": "Rates are by transition-state theory, from each named method's energies on r²SCAN+rVV10's structures, with a value for each temperature. The spread is the range of the methods' logarithms. rev-vdW-DF2 and optB88-vdW are close kin, so their agreement shows little. Gases are ideal, with their translation, rigid rotation, symmetry number and spin. Calculated vibrations are r²SCAN+rVV10's harmonic ones, of the whole molecule and of the surface's light atoms that it engages. A small imaginary one counts as real, and any under 50 cm⁻¹ is raised to that. Estimated vibrations come from a rule of ours, which turns a gas's rigid motions into soft vibrations and is fitted to calculated ones, so their prefactors are only typical ones. On 919 calculated states, most of them outside that fit, it misses the free energy's thermal part by 12% on average (about 13-fold in a rate at 280 °C), and by far more with bulky ligands, so it's shifted to match a like calculated state where there is one. For a bulky precursor that is bonded or reacting on an insulator's layer, that shift instead comes from fits of ours to how tightly its structure is held, made on about 4,000 calculated states. With each face left out in turn, they miss those states' thermal part by 5% on average (about threefold in a rate at 250 °C). They're less sure in the most crowded states, and at a top that is no saddle. On a conductor's layer the same fits are used, and are less sure, since they were made on insulators. They're corrected there by half of their mean miss on the clean face, for that precursor or else for others. Every site is taken to cover 0.2 nm², to match the calculated one, to ignore its neighbours and to trap each molecule that strikes it while it's empty. Desorption follows from that by detailed balance. “At once” marks a constant over kT/h, about 10¹³ s⁻¹, where this theory fails and no spread is given. A reaction's rate is how fast an unreacted site is converted for good, if that were its only reaction. A product can fall back until its by-product leaves, or until a further step uses it up, which is assumed to take a second. Only the time that a site spends unreacted is counted, so a rate can exceed that step's. A reaction with no barrier, whose product lies below the bound molecule, is taken straight from the gas, with no wait as that molecule, so its rate is an upper limit. A layer's group that leaves as a molecule counts as lost only once it's in the gas. An H atom that splits off an arriving molecule on a metal is assumed not to return. The rate includes the wait for a molecule, so it can't exceed the collisions, and methods that all reach that limit may still differ on the barrier. Tunnelling, other conformers and a weakly bound molecule's free gliding are left out, so the spread isn't the whole error. These are single steps on an ideal face, and not rates of growth.", "celsius": [150, 250, 350], "pressures_Pa": {"precursor": 10, "inhibitor": 100, "co-reactant": 100}}, "surfaces": {"W(110)": {"is": "bare W(110)", "work_function_eV": {"r²SCAN+rVV10": 4.99}}, "SiO₂": {"is": "amorphous SiO₂ with 4.1 OH per nm²", "note": "This is one patch of 1.5 nm² of one glass, whose sites differ from each other and from other patches'. It has strained small rings, and hollows about 5 Å deep.", "slab's_band_edges_from_the_vacuum_eV": {"r²SCAN+rVV10": {"highest_filled": -8.15, "lowest_empty": -1.93}, "HSE06-D3(BJ)": {"highest_filled": -9.09, "lowest_empty": -1.75}}}}, "precursor_on_the_clean_surfaces": {"W(110)": {"cell": "1.13 nm², 64 atoms before the gas, 3×3 k-points and 510 eV", "doubts": ["Some of these results are doubtful; see the notes after them."], "whole_molecule": {"held_by": "3 bonds between its Hf and the face's W, 7 bonds between its C and the face's W and 2 bonds between its N and the face's W", "shortest_distances_Å": {"its Hf to the face's W": 2.91, "its C to the face's W": 2.22, "its N to the face's W": 2.3}, "its_most_stretched_bond": "Hf–C, by 90%", "bader_charge_of_the_bound_molecule_e": -1.34, "binding_energy_eV": {"r²SCAN+rVV10": -4.46, "rev-vdW-DF2": -3.85, "optB88-vdW": -3.6, "spread": "0.86 eV (19%)"}, "vibrations": "calculated", "desorption": {"log10_prefactor_per_second_at_250_C": 22.3, "log10_rate_constant_per_second": {"r²SCAN+rVV10": [-31.5, -21.2, -14.2], "rev-vdW-DF2": [-24.2, -15.3, -9.3], "optB88-vdW": [-21.2, -12.9, -7.2], "spread": [10.3, 8.3, 7.0]}}}, "fastest_reaction_by_r²SCAN+rVV10_at_250_C": {"equation": "HfCp(NMe₂)₃ → C₁₁H₂₂HfN₃* + H*, by C–H scission", "doubts": ["Its top is the highest structure on the lowest way through all that DFT's search calculated, and may be no true saddle.", "Some of these results are doubtful; see the notes after them."], "sort": "scission of one of its C–H bonds", "lengths_at_its_top_Å": {"C–H, parting": 1.48}, "bader_charge_of_the_gas's_atoms_at_its_end_e": -2.16, "vibrations": "calculated", "log10_prefactor_per_second_at_250_C": 12.9, "notes_on_the_results": {"doubts": ["An approximate top stands in for its transition state, so its rate is rough.", "On its path the molecule comes near its periodic image, so the values include that contact."]}}, "other_reactions": [{"equation": "HfCp(NMe₂)₃ → Hf(C₅H₅)(NMe₂)₂* + NMe₂*", "doubts": ["Some of these results are doubtful; see the notes after them."], "notes_on_the_results": {"doubts": ["On its path the molecule comes near its periodic image, so the values include that contact.", "Its reaction energy is that of a lower form of the product, to which no way was calculated."]}}, {"equation": "HfCp(NMe₂)₃ → Hf(NMe₂)₃* + C₅H₅*", "no_result": "DFT followed it, but its top, its product or its rate was unsound, so its values are left out. As calculated it wasn't clearly faster than those that are given, though it might be."}], "notes_on_the_results": {"doubts": ["The bound molecule comes within 2.2 Å of its periodic image, so its energy includes that contact.", "The bound molecule has a bond far longer than in the gas (Hf–C, by 90%), so it's only loosely called whole. Its binding, and the barriers that count from it, are those of a molecule that has already opened or partly come apart."]}}, "SiO₂": {"cell": "1.45 nm², 101 atoms before the gas, 1×1 k-points and 540 eV", "doubts": ["Some of these results are doubtful; see the notes after them."], "whole_molecule": {"held_by": "1 hydrogen bond between its N and the face's H", "shortest_distances_Å": {"its N to the face's H": 1.6}, "its_most_stretched_bond": "Hf–N, by 5%", "bader_charge_of_the_bound_molecule_e": 0.15, "binding_energy_eV": {"r²SCAN+rVV10": -1.3, "rev-vdW-DF2": -1.15, "optB88-vdW": -1.51, "HSE06-D3(BJ)": -1.37, "ωB97M-V": -1.32, "spread": "0.36 eV (28%)"}, "vibrations": "calculated", "desorption": {"log10_prefactor_per_second_at_250_C": 20.6, "log10_rate_constant_per_second": {"r²SCAN+rVV10": [6.2, 9.0, 10.9], "rev-vdW-DF2": [8.0, 10.4, 12.0], "optB88-vdW": [3.7, 6.9, 9.1], "HSE06-D3(BJ)": [5.4, 8.3, 10.3], "ωB97M-V": [6.0, 8.8, 10.7], "spread": [4.3, 3.5, 2.9]}}}, "fastest_reaction_by_r²SCAN+rVV10_at_250_C": {"equation": "O–H* + HfCp(NMe₂)₃ → O–Hf(C₅H₅)(NMe₂)₂* + HNMe₂", "sort": "exchange of its NMe₂ with the face's O–H", "lengths_at_its_top_Å": {"O–H, parting": 1.85, "H–N, forming": 1.02, "Hf–O, forming": 2.92}, "reaction_energy_with_the_by_product_in_the_gas_eV": {"r²SCAN+rVV10": -1.74, "rev-vdW-DF2": -1.66, "optB88-vdW": -1.95, "HSE06-D3(BJ)": -1.9, "ωB97M-V": -1.85, "spread": "0.29 eV (17%)"}, "desorption_barrier_of_the_by_product_eV": {"r²SCAN+rVV10": 0.58, "rev-vdW-DF2": 0.46, "optB88-vdW": 0.57, "HSE06-D3(BJ)": 0.44, "ωB97M-V": 0.62, "spread": "0.18 eV (31%)"}, "vibrations": "calculated"}, "other_reactions": [{"equation": "O–H* + HfCp(NMe₂)₃ → O–Hf(NMe₂)₃* + CpH", "doubts": ["Some of these results are doubtful; see the notes after them."], "r²SCAN+rVV10": {"reaction_energy_with_the_by_product_in_the_gas_eV": -0.67}, "notes_on_the_results": {"doubts": ["Another proposed path, which might be lower, came to nothing in DFT."]}}], "notes_on_the_results": {"doubts": ["One of its paths starts from a minimum at about -1.8 eV in r²SCAN+rVV10, which lies below the bound molecule but wasn't counted as whole. A molecule that settles there is held more firmly, and may face higher barriers, than is given."]}}}, "inhibitor_on_the_clean_surfaces": {"W(110)": {"cell": "1.13 nm², 64 atoms before the gas, 3×3 k-points and 510 eV", "whole_molecule": {"held_by": "2 bonds between its S and the face's W", "shortest_distances_Å": {"its S to the face's W": 2.42}, "bader_charge_of_the_bound_molecule_e": -0.26, "binding_energy_eV": {"r²SCAN+rVV10": -2.35, "rev-vdW-DF2": -2.02, "optB88-vdW": -2.01, "spread": "0.34 eV (14%)"}, "vibrations": "calculated", "desorption": {"log10_prefactor_per_second_at_250_C": 19.0, "log10_rate_constant_per_second": {"r²SCAN+rVV10": [-8.3, -3.1, 0.4], "rev-vdW-DF2": [-4.4, 0.1, 3.1], "optB88-vdW": [-4.3, 0.2, 3.2], "spread": [4.0, 3.3, 2.8]}}}, "fastest_reaction_by_r²SCAN+rVV10_at_250_C": {"equation": "HexSH → C₆H₁₃S* + H*, by S–H scission", "doubts": ["Some of these results are doubtful; see the notes after them."], "sort": "scission of its S–H bond", "bader_charge_of_the_gas's_atoms_at_its_end_e": -1.13, "vibrations": "calculated", "notes_on_the_results": {"doubts": ["No barrier was found on the path to its product, so its rate is an upper limit."]}}, "other_reactions": [{"equation": "HexSH → C₆H₁₃S* + H*, by C–H scission", "doubts": ["Some of these results are doubtful; see the notes after them."], "notes_on_the_results": {"doubts": ["Its reaction energy is that of a lower form of the product, to which no way was calculated."]}}]}, "SiO₂": {"cell": "1.45 nm², 101 atoms before the gas, 1×1 k-points and 540 eV", "whole_molecule": {"held_by": "2 hydrogen bonds between its S and the face's H", "shortest_distances_Å": {"its S to the face's H": 2.21}, "bader_charge_of_the_bound_molecule_e": 0.09, "binding_energy_eV": {"r²SCAN+rVV10": -1.04, "rev-vdW-DF2": -0.99, "optB88-vdW": -1.29, "HSE06-D3(BJ)": -1.16, "ωB97M-V": -1.05, "spread": "0.30 eV (29%)"}, "vibrations": "calculated", "desorption": {"log10_prefactor_per_second_at_250_C": 17.9, "log10_rate_constant_per_second": {"r²SCAN+rVV10": [6.9, 9.0, 10.4], "rev-vdW-DF2": [7.5, 9.6, 10.9], "optB88-vdW": [3.9, 6.6, 8.4], "HSE06-D3(BJ)": [5.4, 7.8, 9.4], "ωB97M-V": [6.8, 8.9, 10.4], "spread": [3.6, 3.0, 2.5]}}}, "fastest_reaction_by_r²SCAN+rVV10_at_250_C": {"equation": "OH* + HexSH → C₆H₁₃S* + H₂O", "sort": "condensation of its S–H with the face's O–H group", "lengths_at_its_top_Å": {"S–H, parting": 2.88, "Si–O, parting": 2.25, "H–O, forming": 0.98, "Si–S, forming": 2.16}, "reaction_energy_with_the_by_product_in_the_gas_eV": {"r²SCAN+rVV10": 0.34, "rev-vdW-DF2": 0.29, "optB88-vdW": 0.1, "HSE06-D3(BJ)": 0.15, "ωB97M-V": 0.29, "spread": "0.24 eV (71%)"}, "desorption_barrier_of_the_by_product_eV": {"r²SCAN+rVV10": 0.38, "rev-vdW-DF2": 0.35, "optB88-vdW": 0.39, "HSE06-D3(BJ)": 0.36, "ωB97M-V": 0.36, "spread": "0.04 eV (11%)"}, "vibrations": "calculated", "log10_prefactor_per_second_at_250_C": 12.3}, "other_reactions": [{"equation": "HexSH → C₆H₁₃S* + H*, by S–H scission, opening one of the face's Si–O bonds", "doubts": ["Some of these results are doubtful; see the notes after them."], "notes_on_the_results": {"doubts": ["At 250 °C its product mostly falls back.", "One of its bonds parts where no saddle was located, so its saddle is that of another stage.", "A path with a saddle 0.16 eV lower was passed over, for its poorer product or its other stages."]}}]}}, "inhibitor_layers": {"W(110)": {"form": "a layer of C₆H₁₃S from HexSH, held by S–W bonds (HexSH → C₆H₁₃S* + ½ H₂)", "molecules_in_the_cell": 9, "molecules_per_nm2": 6.1, "height_Å": 10.6, "bonds_to_the_face": {"S–W": {"for_each_molecule": 2.9, "mean_Å": 2.48}}, "share_of_the_face_hidden_from_above": 0.99, "widest_opening_from_above_Å": 0.3, "widest_opening_with_one_missing_Å": 3.1, "energy_of_adding_the_first_eV": {"r²SCAN+rVV10": -3.06, "rev-vdW-DF2": -2.76, "optB88-vdW": -2.78, "spread": "0.30 eV (10%)"}, "loss_by_heat": {"equation": "C₆H₁₃S* → C₆H₁₃* + S*", "doubts": ["Some of these results are doubtful; see the notes after them."], "vibrations": "calculated and estimated", "notes_on_the_results": {"doubts": ["By r²SCAN+rVV10 at 250 °C its product mostly falls back, so its rate of crossing is an upper limit on its decomposing by this path.", "In C₆H₁₃S* → C₆H₁₃* + S* nothing was followed to the gas. Its products lie where the path ended, which may be far above their lowest places. So the molecule may decompose nearly as fast as it crosses that top.", "The layer is crowded, in that its weakest molecule gains 0.6 eV less than a lone one in r²SCAN+rVV10. Any one molecule's loss can relieve that, so a fast loss may only thin the layer."]}}, "loss_by_H₂O": {"equation": "C₆H₁₃S* + H₂O → HexSH + OH*", "doubts": ["Where a top has no imaginary vibration, its softest one is taken as the reaction's.", "Some of these results are doubtful; see the notes after them."], "note": "In r²SCAN+rVV10 its top is crossed far faster than this, and the rate is set by the escape of what leaves.", "reaction_energy_with_the_by_product_in_the_gas_eV": {"rev-vdW-DF2": 2.12, "optB88-vdW": 2.35}, "vibrations": "calculated", "notes_on_the_results": {"doubts": ["A stretch of its way has no located saddle, and a higher one may lie there.", "Its top has no imaginary vibration among the atoms that were moved, so it's very flat, or needs more of the face to move.", "Its saddle is very loose, or another motion's.", "This is of H₂O's binding. The face has rearranged under the bound molecule, in that 1 of its W–S bonds parted. The binding includes that, and no barrier to it was searched for.", "The layer is crowded, in that its weakest molecule gains 0.6 eV less than a lone one in r²SCAN+rVV10. Any one molecule's loss can relieve that, so a fast loss may only thin the layer."]}}}, "SiO₂": {"form": "a layer of C₆H₁₃S from HexSH, held by S–Si bonds, in place of some of the face's OH (HexSH + OH* → C₆H₁₃S* + H₂O)", "molecules_in_the_cell": 5, "molecules_per_nm2": 3.4, "height_Å": 5.7, "bonds_to_the_face": {"S–Si": {"for_each_molecule": 1.0, "mean_Å": 2.11}}, "share_of_the_face_hidden_from_above": 1.0, "widest_opening_from_above_Å": 0.2, "widest_opening_with_one_missing_Å": 3.3, "face's_protons_left_in_the_cell": {"O–H": 1}, "energy_of_adding_the_first_eV": {"r²SCAN+rVV10": -0.01, "rev-vdW-DF2": -0.03, "optB88-vdW": -0.29, "HSE06-D3(BJ)": -0.21, "ωB97M-V": -0.08, "spread": "0.28 eV"}, "notes_on_the_results": {"doubts": ["By r²SCAN+rVV10 this form wouldn't be taken up in 100 s at 100 Pa and then stay for a second, between 100 and 300 °C, so the layer may not form.", "At 200 °C, with the inhibitor at 100 Pa and what it gives off at 0.1 Pa, this layer's free energy is about 1.2 eV a cell above that of a layer of 1 molecule, by r²SCAN+rVV10 and a lone molecule's thermal terms. So it would fill only with more of the inhibitor, or less of that gas."]}}}, "precursor_on_a_full_layer": {"W(110)": {"note": "These take the layer as given, though r²SCAN+rVV10 doesn't show it to stay at 150 or 250 or 350 °C.", "not_searched": ["The clean face's reaction HfCp(NMe₂)₃ → Hf(NMe₂)₃* + C₅H₅* wasn't searched here."], "whole_molecule": {"held_by": "no bond or hydrogen bond, going by distances", "shortest_distances_Å": {"its Hf to an inhibitor's H": 3.31}, "height_of_its_Hf_above_the_undisturbed_layer's_highest_heavy_atom_Å": 4.1, "bader_charge_of_the_bound_molecule_e": 0.01, "binding_energy_eV": {"r²SCAN+rVV10": -0.59, "rev-vdW-DF2": -0.5, "optB88-vdW": -0.77, "spread": "0.27 eV (46%)"}, "vibrations": "estimated", "desorption": {"log10_rate_constant_per_second": {"r²SCAN+rVV10": ["at once", "at once", "at once"], "rev-vdW-DF2": ["at once", "at once", "at once"], "optB88-vdW": [11.3, 12.8, "at once"]}}}}, "SiO₂": "It wasn't calculated, since this layer isn't shown to stay at any of these temperatures, by any of the methods."}, "precursor_on_a_layer_with_one_molecule_missing": {"W(110)": {"note": "These take the layer as given, though r²SCAN+rVV10 doesn't show it to stay at 150 or 250 or 350 °C.", "not_searched": ["The clean face's reaction HfCp(NMe₂)₃ → Hf(NMe₂)₃* + C₅H₅* wasn't searched here."], "whole_molecule": {"held_by": "no bond or hydrogen bond, going by distances", "shortest_distances_Å": {"its H to an inhibitor's H": 2.07}, "height_of_its_Hf_above_the_undisturbed_layer's_highest_heavy_atom_Å": 2.5, "bader_charge_of_the_bound_molecule_e": 0.01, "binding_energy_eV": {"r²SCAN+rVV10": -0.77, "rev-vdW-DF2": -0.68, "optB88-vdW": -1.04, "spread": "0.36 eV (47%)"}, "vibrations": "estimated", "desorption": {"log10_prefactor_per_second_at_250_C": 19.1, "log10_rate_constant_per_second": {"r²SCAN+rVV10": [11.2, 12.7, "at once"], "rev-vdW-DF2": [12.3, "at once", "at once"], "optB88-vdW": [8.1, 10.2, 11.6], "spread": [4.2, null, null]}}}, "notes_on_the_results": {"doubts": ["The search met a form of the layer that lies 0.29 eV below the one that it was given, and its energies count from that."]}}, "SiO₂": "It wasn't calculated, since this layer isn't shown to stay at any of these temperatures, by any of the methods."}, "comparison": {"about": "These are calculated steps on ideal slabs, and no forecast of whether or where a film grows, even where the methods agree. A rule that we built on such steps called 22 of 50 published cases of selective deposition rightly (44%), where always saying “no selectivity” gets 25. What follows comes from the same states as the rates above. The precursor's uptake is how often an empty site gains it for at least a second. Where the bound molecule stays that long, every collision is assumed to count, less any that a calculated saddle before that state turns back. Otherwise it's the collisions times the chance of its likeliest reaction that leaves its central atom there. It has a range where a product can fall back or carry that atom off, or where the whole molecule, if it ignored its neighbours, would fill most sites but leaves within a second, as the further step that uses that state up takes a second or no time. Where r²SCAN+rVV10 has a by-product leave within that second, its calculated exit is the further step, and gives no range. By our own criterion the inhibitor stays where a lone molecule takes the layer's form within 100 s at 100 Pa, and then can't return to the gas within a second. A form that loses an H to a metal, or an acidic one to a bare metallic nitride's N or a metal's adsorbed O (whose hop to the metal is assumed), stays instead unless it's over 0.2 eV uphill in free energy, with that H adsorbed or gone as H₂ at 0.1 Pa, and always where we lack the H's energy. The layer is then taken to be complete, unless heat removes one of its molecules, or takes one over the top of a scission on a metal (other than a β hydrogen's), within a second, which may only thin it, and the precursor then has no rate. Nor has it where a form that wouldn't last crosses such a top, or loses one of two fragments other than H, sooner than it returns to the gas. Otherwise, where no form stays the surface is taken to be clean, though a few molecules may still break there, and where only another form does, whose layer wasn't calculated, the precursor has no rate. A layer is full by our own cut-off on what a further molecule gains, and a missing molecule's site is as it was before the inhibitor came. Further bonds, cross-links and reactions of a molecule's leftover ligands are left out, and only a few sorts of loss were searched. A form that has given off a by-product is assumed not to return, though on a hydroxylated oxide it might, by taking a neighbouring OH's proton.", "the_inhibitor's_fate": {"W(110)": {"r²SCAN+rVV10": ["thins or decomposes", "thins or decomposes", "thins or decomposes"], "rev-vdW-DF2": ["thins or decomposes", "thins or decomposes", "thins or decomposes"], "optB88-vdW": ["thins or decomposes", "thins or decomposes", "thins or decomposes"]}, "SiO₂": {"r²SCAN+rVV10": ["reacts too slowly to stay", "reacts too slowly to stay", "reacts too slowly to stay"], "rev-vdW-DF2": ["reacts too slowly to stay", "reacts too slowly to stay", "reacts too slowly to stay"], "optB88-vdW": ["reacts too slowly to stay", "reacts too slowly to stay", "reacts too slowly to stay"], "HSE06-D3(BJ)": ["reacts too slowly to stay", "reacts too slowly to stay", "reacts too slowly to stay"], "ωB97M-V": ["reacts too slowly to stay", "reacts too slowly to stay", "reacts too slowly to stay"]}}, "log10_of_the_precursor's_uptake_on_W(110)_over_that_on_SiO₂": {"without the inhibitor": {"r²SCAN+rVV10": [0.0, 0.0, 0.0], "rev-vdW-DF2": [0.0, 0.0, 0.0], "optB88-vdW": [0.0, 0.0, 0.0], "spread": [0.0, 0.0, 0.0]}}, "at_250_C": {"without the inhibitor": "By r²SCAN+rVV10, on W(110) the precursor binds by 4.5 eV and stays, and is assumed to be taken up at every collision, which is an upper limit, as any barrier on its way in is left out. On W(110) its bound state already has a bond far longer than in the gas, and so is partly reacted. On SiO₂ the precursor is taken up by reacting (O–H* + HfCp(NMe₂)₃ → O–Hf(C₅H₅)(NMe₂)₂* + HNMe₂), at about 10^4 s⁻¹. Its calculated uptake is within tenfold on the two by all 3 methods. It's over 1 s⁻¹ on both by all 3 methods."}}, "run_times": {"about": "Measured hours of all the calculations that this pair draws on, most of which other records share. A card is a GPU.", "programs": ["dft", "dft", "PET-MAD-S 1.6.0", "dft-python", "simple-dftd3 1.7"], "r²SCAN+rVV10": {"core_hours": 2062.58, "card_hours": 0.39}, "rev-vdW-DF2": {"core_hours": 248.3}, "optB88-vdW": {"core_hours": 262.01}, "HSE06-D3(BJ)": {"core_hours": 2.55, "card_hours": 0.16}, "ωB97M-V": {"core_hours": 16.61, "card_hours": 0.34}, "searches, and other runs": {"core_hours": 834.89, "card_hours": 0.26}}}